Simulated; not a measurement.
{"formula": "Pd4PtZn5", "space_group": "P4/mmm", "property": "plasma frequency and Fermi velocity", "method": {"name": "r²SCAN", "program": "The DFT code and BoltzTraP2 26.3.1", "known_error": "In our tests on 28 metals, its plasma frequencies missed the measured ones by 13% in the median and were mostly too high, most of all in the magnets Fe and FeSn, at 1.7 and 2.6 times the measured."}, "notes": ["BoltzTraP2 interpolated the bands from 162 irreducible k-points. The sums over the Fermi surface are at 300 K, without spin–orbit coupling. The plasma frequency is Drude's, unscreened. All electrons are taken to have one mean free path λ, which isn't calculated. Correlations that make electrons heavier are left out."], "values": {"plasma_frequency_eV": 7.13, "rms_fermi_velocity_1e5_m_per_s": 11.6, "resistivity_times_mean_free_path_1e-16_ohm_m2": 11.8, "lowest_plasma_frequency_eV": 6.49, "highest_plasma_frequency_eV": 8.26, "resistivity_times_mean_free_path_along_best_axis_1e-16_ohm_m2": 9.21, "resistivity_times_mean_free_path_along_worst_axis_1e-16_ohm_m2": 13.7}, "structure": {"cell": {"a": 2.879, "c": 16.847}, "sites": [["Pd", "2g", 0, 0, 0.2017], ["Pd", "2g", 0, 0, 0.4004], ["Pt", "1a", 0, 0, 0], ["Zn", "1d", 0.5, 0.5, 0.5], ["Zn", "2h", 0.5, 0.5, 0.1012], ["Zn", "2h", 0.5, 0.5, 0.3006]], "relaxed_in": "r²SCAN", "starting_structure": "a calculated one from the Alexandria database"}, "ground_state": {"method": "r²SCAN", "program": "dft", "energy_above_hull_meV_per_atom": 3, "magnetic_order": "none"}, "notes_on_the_results": {"notes": ["The plasma frequency is 6.49 eV in the ab plane and 8.26 along c, with a root mean square of 7.13. On their own k-mesh, these sums have 0.20 states per eV and atom at the Fermi level.", "The resistivity times λ is 13.7 × 10⁻¹⁶ Ω m² in the ab plane and 9.21 along c, with a harmonic mean of 11.8."]}, "run_times": {"this_property": ["r²SCAN single point with band energies (10 atoms, 392 k-points, bands at 70 k-points): 27 s on 4 vCPUs (AMD EPYC).", "r²SCAN single point with band energies, 2 runs (10 atoms, 392 k-points): 9 s (bands at 162 k-points) and 16 s (bands at 320 k-points) on 16 vCPUs (AMD EPYC).", "BoltzTraP2, band interpolation and Boltzmann transport, 2 runs (10 atoms, 10 bands): 11 s (162 irreducible k-points) and 15 s (70 irreducible k-points) on 4 vCPUs (AMD EPYC).", "Together these used 10 vCPU-minutes."]}}